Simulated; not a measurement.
{"formula": "Ta5Nb", "space_group": "Cmmm", "property": "Bader charges", "method": {"name": "r²SCAN, with Bader's analysis of the density", "program": "our DFT code", "known_error": "In our tests on over 100 crystals, our DFT code's and VASP's mean charges of an element differed by 0.01 e in the median, and by about 0.3 e at most, in perchlorates, where our DFT code's match a calculation with all the electrons."}, "notes": ["A Bader charge is not an oxidation state: in a salt it's usually smaller, and in an alloy it also counts how the atoms share the space.", "Our own script averages the atoms' charges, and gives any maximum of the density on a bond between two like atoms of a non-metal or metalloid to those atoms.", "Electrons between the atoms, as in an electride, count as an atom's unless the density has a maximum there.", "The values leave out spin–orbit coupling."], "values": {"mean_charges_e": {"Ta": -0.03, "Nb": 0.14}, "mean_basin_volumes_Å3": {"Ta": 18.3, "Nb": 17.0}}, "structure": {"cell": {"a": 3.298, "b": 14.039, "c": 4.677}, "sites": [["Ta", "2a", 0, 0, 0], ["Ta", "4i", 0, 0.3327, 0], ["Ta", "4j", 0, 0.1663, 0.5], ["Nb", "2c", 0.5, 0, 0.5]], "relaxed_in": "r²SCAN", "starting_structure": "a calculated one from the Alexandria database"}, "ground_state": {"method": "r²SCAN", "program": "our DFT code", "energy_above_hull_meV_per_atom": 9, "magnetic_order": "none"}, "run_times": {"this_property": ["Our DFT code, r²SCAN single point with Bader charges (6 atoms, 900 k-points): 34 s on 4 vCPUs (AMD EPYC)."]}}